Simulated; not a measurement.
{"formula": "C20H30N4O10", "space_group": "P-1", "property": "Bader charges", "method": {"name": "r²SCAN+rVV10, with Bader's analysis of the density", "program": "our DFT code", "known_error": "In our tests on over 100 crystals, our DFT code's and VASP's mean charges of an element differed by 0.01 e in the median, and by about 0.3 e at most, in perchlorates, where our DFT code's match a calculation with all the electrons."}, "notes": ["Sites are numbered by element in the order of the structure's list, and are given only where an element's atoms differ by 0.05 e or more.", "A Bader charge is not an oxidation state: in a salt it's usually smaller, and in an alloy it also counts how the atoms share the space.", "Our own script averages the atoms' charges, and gives any maximum of the density on a bond between two like atoms of a non-metal or metalloid to those atoms.", "The remaining notes are on the crystal's structure and ground state.", "In a crystal of molecules, the gap in r²SCAN+rVV10 was typically 35 to 45% narrower than by G₀W₀ in our tests."], "values": {"mean_charges_e": {"C": 0.61, "H": 0.18, "O": -1.25, "N": -1.3}, "charges_of_unlike_sites_e": {"C1": 0.03, "C2": 0.33, "C3": 1.94, "C4": 1.37, "C5": 0.35, "C6": 0.05, "C7": 0.41, "C8": -0.01, "C9": 1.69, "C10": 0.0, "H1": 0.02, "H2": 0.01, "H3": 0.63, "H4": 0.63, "H5": 0.66, "H6": 0.05, "H7": 0.09, "H8": 0.06, "H9": 0.07, "H10": 0.09, "H11": 0.14, "H12": 0.05, "H13": 0.04, "H14": 0.08, "H15": 0.08}, "mean_basin_volumes_Å3": {"C": 7.4, "H": 5.3, "O": 17.7, "N": 10.8}}, "structure": {"cell": {"a": 7.376, "b": 8.708, "c": 9.416, "alpha": 97.28, "beta": 109.92, "gamma": 103.12}, "sites": [["C", "2i", 0.0078, 0.4954, 0.0819], ["C", "2i", 0.2272, 0.5425, 0.1926], ["C", "2i", 0.2459, 0.672, 0.4441], ["C", "2i", 0.2547, 0.3899, 0.398], ["C", "2i", 0.2568, 0.8034, 0.6914], ["C", "2i", 0.2684, 0.3865, 0.5535], ["C", "2i", 0.2714, 0.5224, 0.6431], ["C", "2i", 0.2814, 0.2352, 0.61], ["C", "2i", 0.4021, 0.1204, 0.0884], ["C", "2i", 0.4627, 0.9256, 0.7734], ["H", "2i", 0.0686, 0.6278, 0.9175], ["H", "2i", 0.0678, 0.4228, 0.8796], ["H", "2i", 0.0732, 0.897, 0.2827], ["H", "2i", 0.1075, 0.0774, 0.2741], ["H", "2i", 0.139, 0.0368, 0.9225], ["H", "2i", 0.1415, 0.1374, 0.5493], ["H", "2i", 0.153, 0.859, 0.6193], ["H", "2i", 0.1987, 0.761, 0.7758], ["H", "2i", 0.304, 0.6657, 0.1947], ["H", "2i", 0.3037, 0.4598, 0.1587], ["H", "2i", 0.2886, 0.5315, 0.763], ["H", "2i", 0.3114, 0.2548, 0.7335], ["H", "2i", 0.3997, 0.1917, 0.5886], ["H", "2i", 0.4442, 0.0416, 0.8158], ["H", "2i", 0.4603, 0.0518, 0.3059], ["O", "2i", 0.0019, 0.9753, 0.2494], ["O", "2i", 0.2253, 0.0102, 0.0204], ["O", "2i", 0.2374, 0.7972, 0.3984], ["O", "2i", 0.2536, 0.2747, 0.3058], ["O", "2i", 0.453, 0.2412, 0.0417], ["N", "2i", 0.2448, 0.5351, 0.3517], ["N", "2i", 0.258, 0.6603, 0.5911]], "relaxed_in": "r²SCAN+rVV10", "starting_structure": "a measured one from the Crystallography Open Database"}, "ground_state": {"method": "r²SCAN+rVV10", "program": "our DFT code", "energy_above_hull_meV_per_atom": 131, "magnetic_order": "none"}, "notes_on_the_results": {"notes": ["The basins leave out 2% of the cell, where the density is under 0.001 electrons per bohr³.", "The remaining notes are on the crystal's structure and ground state.", "Its volume ends 5% smaller than in the measured structure from which it began. The calculation leaves out thermal and zero-point expansion."]}, "run_times": {"this_property": ["Our DFT code, r²SCAN+rVV10 single point with Bader charges (64 atoms, 80 k-points): 34 s on 16 vCPUs (AMD EPYC)."]}}